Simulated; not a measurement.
{"formula": "Ba3CoSn2O9", "space_group": "P-3m1", "property": "magnetic ground state among collinear orders", "method": {"name": "r²SCAN+U (U = 2.3 eV on Co)", "program": "dft", "known_error": "On oxides and halides with a U in our tests, it told rightly whether a magnet has a net moment or is an antiferromagnet in 158 of 184, missed measured ordered moments by 0.3 μB on average, and gave an order to 10 of 11 that really have none. Its competing phases and elements may have used any of our builds. Put on one zero, their energies agreed within 0.13 meV per atom in nine of ten, but about one magnetic run in fifty ended in another state."}, "notes": ["The moments are spins alone, and a site's is that within a sphere whose radius is about 0.4 of its atom's shortest bond.", "A label such as O1 counts that element's sites, in the structure's order.", "The values with spin–orbit coupling rest on a further run, with no atom moved and the spins started along c. All the others leave it out.", "In our tests on oxides, the gap in r²SCAN with a U missed measured ones by 0.5 eV on average, and was about as often too wide as too narrow."], "caution": "Some of these results are doubtful; see the notes after them.", "values": {"magnetic_order": "antiferromagnetic", "kind_of_order_is_decided_in_this_method": false, "net_moment_μB_per_formula_unit": 0.0, "site_moments_μB": {"Co": [3.21, -3.21], "O1": [0.03, -0.03, 0.0], "O2": [0.2, -0.2]}, "with_spin_orbit": {"sizes_of_spin_moments_μB": {"Co": 3.2, "O": {"from": 0.0, "to": 0.21}}}, "without_it_on_the_same_k_points": {"sizes_of_spin_moments_μB": {"Co": 3.21, "O": {"from": 0.0, "to": 0.21}}}, "list_of_orders": [{"order": "the ground state's order (spins opposed in 2/3 of the Co–Co pairs at 5.77 Å and none at 7.07 Å)", "energy_meV_per_magnetic_atom": -46}, {"order": "spins opposed in 2/3 of the Co–Co pairs at 5.77 Å and all at 7.07 Å", "energy_meV_per_magnetic_atom": -46}, {"order": "spins opposed in none of the Co–Co pairs at 5.77 Å and all at 7.07 Å", "energy_meV_per_magnetic_atom": -5.6}, {"order": "parallel spins", "energy_meV_per_magnetic_atom": 0}]}, "structure": {"cell": {"a": 5.767, "c": 7.069}, "sites": [["Ba", "1a", 0, 0, 0], ["Ba", "2d", "1/3", "2/3", 0.3385], ["Co", "1b", 0, 0, 0.5], ["Sn", "2d", "1/3", "2/3", 0.8301], ["O", "3e", 0.5, 0, 0], ["O", "6i", 0.1628, 0.8372, 0.6615]], "relaxed_in": "r²SCAN+U (U = 2.3 eV on Co)", "starting_structure": "a calculated one from the Alexandria database"}, "ground_state": {"method": "r²SCAN+U", "program": "dft", "energy_above_hull_meV_per_atom": 93}, "notes_on_the_results": {"notes": ["By their coarse meshes of k-points, the list's energies can be several meV off.", "Spins are opposed in 2/3 of the Co–Co pairs at 5.77 Å and in none at 7.07 Å. The spins form alternating (100) layers, 5.0 Å apart.", "This is the lowest state found from five collinear starts. The list's distances and energies, per Co, are from rougher runs with fewer k-points, on the structure relaxed from parallel spins. With the two compared states relaxed and with the full k-points, this state lies 47 meV per Co below parallel spins. The list leaves out the state without moments, which lies at +576.", "By our own fit to the orders' energies, the Co–Co pairs at 5.77 Å favour opposed spins, yet this order has 1/3 of them parallel. So a non-collinear order, which this search leaves out, is likely to be lower."]}}